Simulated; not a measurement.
{"formula": "NaLiBe2F6", "space_group": "C2/c", "property": "band gap", "method": {"name": "HSE06, without phonons or spin–orbit coupling, but for the values that name the coupling", "program": "dft"}, "notes": ["Coordinates of k are in the reciprocal axes of the conventional cell."], "caution": "The crystal's structure or ground state is in some doubt; see the notes after the results.", "structure": {"cell": {"a": 9.498, "b": 9.421, "c": 5.196, "beta": 109.8}, "sites": [["Na", "4e", 0, 0.1053, 0.25], ["Li", "4e", 0, 0.7666, 0.25], ["Be", "8f", 0.1955, 0.4178, 0.2044], ["F", "8f", 0.1157, 0.2782, 0.1052], ["F", "8f", 0.1317, 0.0943, 0.69], ["F", "8f", 0.1511, 0.4763, 0.4527]], "relaxed_in": "r²SCAN", "starting_structure": "a calculated one from the Alexandria database"}, "values": {"band_gap_eV": 9.98, "gap_type": "indirect", "valence_top_at": "zone-boundary point k = (0, 1, 0)", "conduction_bottom_at": "Γ", "least_direct_gap_eV": 10.01, "least_direct_gap_at": "Γ", "band_gap_with_spin_orbit_eV": 9.98}, "ground_state": {"method": "r²SCAN", "program": "dft", "energy_above_hull_meV_per_atom": 22, "band_gap_eV": 8.51, "magnetic_order": "none"}, "notes_on_the_results": {"notes": ["Spin–orbit coupling doesn't change the gap in r²SCAN on this structure, and so is taken not to change HSE06's.", "The remaining notes are on the crystal's structure and ground state.", "The crystal lies 22 meV per atom above another structure of this formula, one from our own calculations in space group C2/c too but with its atoms arranged differently."], "on_the_method": {"known_error": "In our tests on 19 halides to which it gave over 6 eV, HSE06 was 2 eV narrower than the measured gap on average."}}, "run_times": {"this_property": ["HSE06 single point with band energies (20 atoms, 24 k-points, bands at 4 k-points): 11 s on 16 vCPUs (Intel Xeon).", "r²SCAN+SOC single point with band energies (20 atoms, 45 k-points, with a search for the band edges over many further k-points): 6 s on 16 vCPUs (AMD EPYC).", "Together these used 4.5 vCPU-minutes.", "Of these, the runs added for a study of the band edges with spin–orbit coupling (methods run: r²SCAN+SOC) used 96 vCPU-seconds.", "A calculation may also rest on runs that weren't added for it."]}}